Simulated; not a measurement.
{"formula": "Rb3Ag2NpBr9", "space_group": "P-3m1", "property": "relaxed structure and formation energy", "method": {"name": "r²SCAN+rVV10", "program": "dft", "known_error": "On compounds of Pa to Cm in our tests, with or without rVV10, it missed over 50 measured formation enthalpies by 0.07 to 0.08 eV per atom and 147 volumes by 2.2% on average."}, "notes": ["A learned potential took the relaxation's first steps, and DFT finished it. No distortion of lower symmetry was looked for, except any that an order of spins or orbitals brings, so the crystal may be unstable against one.", "The values with spin–orbit coupling rest on a further run, with no atom moved and the spins started along c. All the others leave it out. With Pa to Cm we haven't tested the coupling's effect on the formation energy against measurement, and it can differ much between functionals and between programs.", "The hull is built from a list of measured and predicted phases of these elements, in the same method. Most of those were relaxed by a learned potential and then loosely by DFT, which in a few left the potential's cell as it was.", "In our tests the cohesive energies of 22 transition metals missed by 0.4 eV per atom on average, and a compound carries its elements' errors in proportion.", "In our tests the cohesive energies of Th to Cm missed by up to 1 eV per atom.", "A label such as Rb1 counts that element's sites, in the structure's order.", "The formation energy is relative to bcc Rb, fcc Ag, α-Np and solid Br₂.", "Our list of phases has no other structure of this formula, so none was compared.", "A partly filled 5f shell has several states in r²SCAN, and a calculation can end in one that is up to 0.1 eV per atom above the lowest, with another gap and another ranking of the magnetic orders.", "The moments on neptunium are the spins alone, without the orbital moment, which opposes the spin and is usually as large or larger. The real moments on neptunium, and their order, may be quite different, or they may vanish.", "Neptunium has no stable isotope, so this crystal is radioactive.", "Its gap is called direct or indirect in the zone of the magnetic cell, which is twice as large as the crystal's primitive cell and folds its bands. r²SCAN puts the filled 5f levels of neptunium too high and the empty ones too low, so the real gap may be much wider than r²SCAN's, as it was by 1.5 to 2 eV in our tests of three dioxides.", "r²SCAN+rVV10 can choose the wrong magnetic order, or give one to a crystal that really has none."], "caution": "Some of these results are doubtful; see the notes after them.", "values": {"formation_energy_eV_per_atom": -1.46, "energy_above_hull_meV_per_atom": 47, "cohesive_energy_eV_per_atom": 3.27, "band_gap_eV": 0.57, "gap_is_direct": false, "least_direct_gap_eV": 0.62, "density_g_per_cm3": 4.61, "volume_Å3_per_atom": 34.29, "magnetic_order": "antiferromagnetic", "kind_of_order_is_decided_in_this_method": true, "net_moment_μB_per_formula_unit": 0.0, "formation_energy_with_spin_orbit_eV_per_atom": -1.454, "band_gap_with_spin_orbit_eV": 0.51, "dimensions_of_bonding": 3, "is_polar": false, "nearest_neighbours_Å": {"Ag–Br": 2.7, "Np–Br": 2.76, "Rb–Br": 3.49}, "neighbours": {"Rb1": "12 Br (6 at 3.91 and 6 at 3.96 Å) [RbBr₁₂ cuboctahedron]", "Rb2": "9 Br (3 at 3.49 and 6 at 3.95 Å) [3 more Br at 4.42 Å]", "Ag": "6 Br (3 at 2.70 and 3 at 2.88 Å) [AgBr₆ octahedron, angles 86 to 93°]", "Np": "6 Br at 2.76 Å [NpBr₆ octahedron]", "Br1": "2 Ag at 2.70 Å (180° apart) and 4 Rb (2 at 3.49 and 2 at 3.91 Å)", "Br2": "1 Np at 2.76 Å, 1 Ag at 2.88 Å and 3 Rb (2 at 3.95 and 1 at 3.96 Å)"}, "lowest_mixture_of_other_formulas": [{"formula": "Rb2NpBr6", "space_group": "P4/mnc", "share_of_atoms": 0.6, "formation_energy_eV_per_atom": -1.873, "structure_is_by_analogy": true}, {"formula": "AgBr", "space_group": "Fm-3m", "share_of_atoms": 0.2, "formation_energy_eV_per_atom": -0.436, "structure_is_from": "the Materials Project"}, {"formula": "Rb2AgBr3", "space_group": "Pnma", "share_of_atoms": 0.2, "formation_energy_eV_per_atom": -1.481, "structure_is_from": "the Materials Project"}], "energy_above_that_mixture_meV_per_atom": 47}, "structure": {"cell": {"a": 7.816, "c": 9.722}, "sites": [["Rb", "1a", 0, 0, 0], ["Rb", "2d", "1/3", "2/3", 0.2744], ["Ag", "2d", "1/3", "2/3", 0.8473], ["Np", "1b", 0, 0, 0.5], ["Br", "3e", 0.5, 0, 0], ["Br", "6i", 0.1662, 0.8338, 0.6646]], "relaxed_in": "r²SCAN+rVV10", "before_relaxation": {"source": "a calculated one from the Alexandria database", "space_group": "P-3m1", "cell": {"a": 7.995, "c": 9.926}, "sites": [["Rb", "1a", 0, 0, 0], ["Rb", "2d", "1/3", "2/3", 0.2688], ["Ag", "2d", "1/3", "2/3", 0.8497], ["Np", "1b", 0, 0, 0.5], ["Br", "3e", 0.5, 0, 0], ["Br", "6i", 0.1637, 0.8363, 0.6629]]}}, "notes_on_the_results": {"notes": ["Through its 6 Br, Ag shares corners with 3 Ag (Ag–Br–Ag 180°) and 3 Np. Through its 6 Br, Np shares corners with 6 Ag. That count leaves out Rb.", "Spin–orbit coupling changes the gap by at most a third, and on average narrows the direct gaps by under a third of the least one, so the bands are taken not to be inverted by it. Its band edges weren't searched for again with spin–orbit coupling, so its gap with that may be too wide."]}, "run_times": {"relaxation_and_ground_state": ["The learned potential PET-OMat, first guess at the structure, which DFT may not use (15 atoms): 10 s on 4 vCPUs (AMD EPYC).", "r²SCAN+rVV10 single point, 2 runs (15 atoms, spin-polarised): 50 s (36 k-points, light settings) and 82 s (18 k-points) on 4 vCPUs (Intel Xeon).", "r²SCAN+rVV10 single point, 5 runs (spin-polarised): from 22 s (15 atoms, 4×4×4 k-mesh, light settings) to 89 s (15 atoms, 144 k-points) on 16 vCPUs (Intel Xeon), summing to 4.3 min.", "r²SCAN+rVV10 relaxation, 4 runs (spin-polarised): from 87 s (15 atoms, 144 k-points, 2 steps) to 5.1 min (30 atoms, 72 k-points, 2 steps) on 16 vCPUs (Intel Xeon), summing to 11 min.", "r²SCAN+rVV10 single point with band energies, 3 runs (30 atoms, spin-polarised): from 66 s (16 k-points, bands at 9 k-points) to 4.7 min (72 k-points, bands at 42 k-points) on 16 vCPUs (Intel Xeon), summing to 9.8 min.", "r²SCAN+rVV10+SOC single point with band energies (30 atoms, 16 k-points, bands at 9 k-points): 12 min on 16 vCPUs (Intel Xeon).", "Together these used 10 vCPU-hours."]}}